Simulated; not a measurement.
{"formula": "Rb2NaNi2F7", "space_group": "I4/mmm", "property": "magnetic ground state among collinear orders", "method": {"name": "r²SCAN+U (U = 2.4 eV on Ni)", "program": "dft", "known_error": "On oxides and halides with a U in our tests, it told rightly whether a magnet has a net moment or is an antiferromagnet in 158 of 184, missed measured ordered moments by 0.3 μB on average, and gave an order to 10 of 11 that really have none. Its competing phases and elements may have used any of our builds. Put on one zero, their energies agreed within 0.13 meV per atom in nine of ten, but about one magnetic run in fifty ended in another state."}, "notes": ["The moments are spins alone, and a site's is that within a sphere whose radius is about 0.4 of its atom's shortest bond.", "In our tests on five chlorides and bromides, the gap in r²SCAN with a U was up to 1.5 eV too narrow. We have tested no fluoride, whose gap may be several eV too narrow."], "caution": "Some of these results are doubtful; see the notes after them.", "values": {"magnetic_order": "antiferromagnetic", "kind_of_order_is_decided_in_this_method": true, "net_moment_μB_per_formula_unit": 0.0, "site_moments_μB": {"Ni": [1.72, -1.72]}, "list_of_orders": [{"order": "the ground state's order (spins opposed in all of the Ni–Ni pairs at 3.93 Å, all at 4.03 Å and half at 7.40 Å)", "energy_meV_per_magnetic_atom": -61}, {"order": "spins opposed in none of the Ni–Ni pairs at 3.93 Å, all at 4.03 Å and half at 7.40 Å", "energy_meV_per_magnetic_atom": -48}, {"order": "spins opposed in all of the Ni–Ni pairs at 3.93 Å, half at 4.03 Å and half at 7.40 Å", "energy_meV_per_magnetic_atom": -39}, {"order": "spins opposed in none of the Ni–Ni pairs at 3.93 Å, half at 4.03 Å and half at 7.40 Å", "energy_meV_per_magnetic_atom": -25}, {"order": "parallel spins", "energy_meV_per_magnetic_atom": 0}]}, "structure": {"cell": {"a": 4.017, "c": 21.52}, "sites": [["Rb", "4e", 0, 0, 0.183], ["Na", "2a", 0, 0, 0], ["Ni", "4e", 0, 0, 0.409], ["F", "2b", 0, 0, 0.5], ["F", "4e", 0, 0, 0.3156], ["F", "8g", 0, 0.5, 0.0873]], "relaxed_in": "r²SCAN+U (U = 2.4 eV on Ni)", "starting_structure": "a calculated one from the Alexandria database"}, "ground_state": {"method": "r²SCAN+U", "program": "dft", "energy_above_hull_meV_per_atom": 44}, "notes_on_the_results": {"notes": ["By their coarse meshes of k-points, the list's energies can be several meV off.", "Spins are opposed in all of the Ni–Ni pairs at 3.92 Å and in all at 4.02 Å. The pairs that F bridges at over 140° are Ni–F–Ni at 3.92 Å (180°) and 4.02 Å (175°), all opposed.", "This is the lowest state found from nine collinear starts. The list's distances and energies, per Ni, are from rougher runs with fewer k-points, on the structure relaxed from parallel spins. With the two compared states relaxed and with the full k-points, this state lies 62 meV per Ni below parallel spins. The list leaves out further states, from −15.1 up."]}}